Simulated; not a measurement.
{"formula": "Ca2Zn3Ga", "space_group": "Fmmm", "property": "orbital make-up of the electronic states", "method": {"name": "r²SCAN, with Löwdin's projections of the states", "program": "our DFT code", "known_error": "In our tests on 61 crystals, our DFT code and VASP agreed within 0.05 eV on a centre and 1 point on a share nine times in ten, but another choice of orbitals often changes a share by 10 to 60% of itself, and typically moves a centre by 0.1 eV, or by 0.3 for an early metal's d and 0.7 for a metal's p."}, "notes": ["Our DFT code projects the states on free atoms' orbitals, made orthogonal by Löwdin's method, and our own script averages over energy, so counts and shares are approximate.", "A shell's centre is the mean energy of the middle 80% of its filled states, over all its element's atoms, and its marks are the means around their 10% and 90% points. Its count includes its share of the bonds, so a formally empty shell has one too.", "In our tests against measurement (in arXiv:1505.05245 and arXiv:2007.11150), r²SCAN put the d states of Zn and Cd 1.6 to 3.2 eV too high.", "Energies are from the Fermi level, and states are counted down to −17 eV. A shell may have gaps between its marks, so its centre is a mean and needn't be a level. Weight in a distant band can pull a mark far out, and the centre too.", "Densities of states are of both spins, and are converged to about 5%, except beside narrow peaks and in dips. Those at the Fermi level are averaged over about 0.1 eV, so beside a steep edge they take in its tail.", "The rest of the states lies in shells that aren't named, such as most elements' outer s, or in no orbital, as between the atoms. Most metals' empty p shells aren't projected on, so their neighbours' counts and shares take in part of that weight.", "The empty d shell of Ca is projected on for the shares, and not for the counts.", "The d shell of Ca is wide enough to take in part of the neighbours' states, so its weight at the Fermi level can be too high."], "values": {"filled_shells": {"Zn 3d": {"electrons_per_atom": 10.0, "centre_eV": -7.26, "lower_mark_eV": -7.6, "upper_mark_eV": -6.9}, "Ga 4s": {"electrons_per_atom": 1.7, "centre_eV": -6.07, "lower_mark_eV": -8.0, "upper_mark_eV": -2.4}, "Ga 4p": {"electrons_per_atom": 3.6, "centre_eV": -1.78, "lower_mark_eV": -5.0, "upper_mark_eV": -0.3}}, "states_at_the_fermi_level_per_eV_per_atom": 0.52, "mean_states_per_eV_per_atom_in_ranges_from_the_fermi_level": {"−1.5 to 0 eV": 0.5, "−0.3 to 0 eV": 0.66, "0 to 0.3 eV": 0.46, "0 to 1.5 eV": 0.4}, "shares_at_the_fermi_level_percent": {"Ca 3d": 36, "Ga 4p": 26, "Zn 3d": 1, "Ga 4s": 1, "the rest": 37}, "states_at_the_fermi_level_per_eV_per_atom_of_its_element": {"Ca 3d": 0.55, "Zn 3d": 0.008, "Ga 4s": 0.024, "Ga 4p": 0.81}}, "structure": {"cell": {"a": 7.461, "b": 8.903, "c": 15.426}, "sites": [["Ca", "8f", 0.25, 0.25, 0.25], ["Ca", "8g", 0.2466, 0, 0], ["Zn", "8i", 0, 0, 0.167], ["Zn", "16m", 0, 0.2486, 0.4167], ["Ga", "8i", 0, 0, 0.3341]], "relaxed_in": "r²SCAN", "starting_structure": "a calculated one from the Alexandria database"}, "ground_state": {"method": "r²SCAN", "program": "our DFT code", "energy_above_hull_meV_per_atom": 31, "magnetic_order": "none"}, "notes_on_the_results": {"notes": ["Within 1.5 eV of the Fermi level the density of states, per eV and atom and averaged over about 0.1 eV, is highest (0.69) at −0.20 eV. It stays above half of that from −1.58 to +0.47 eV, which reaches beyond those 1.5 eV. Within 1.5 eV of the Fermi level it is lowest (0.31) at +0.60 eV.", "The remaining notes are on the crystal's structure and ground state.", "The crystal lies 31 meV per atom above another structure of this formula, one from the Materials Project in space group Cm."]}, "run_times": {"this_property": ["Our DFT code, r²SCAN single point with density of states, 2 runs (12 atoms, 7×7×7 k-mesh, 12×12×12 k-mesh for the density of states): 41 to 51 s each on 16 vCPUs (Intel Xeon).", "Of these, the runs added for the analysis of the shells (methods run: r²SCAN) used 14 vCPU-minutes.", "Of these, the runs added for the analysis of the Fermi level (methods run: r²SCAN) used 11 vCPU-minutes.", "A calculation may also rest on runs that weren't added for it."]}}